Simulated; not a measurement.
{"formula": "Np2O2BrCl", "space_group": "P4mm", "property": "orbital make-up of the electronic states", "method": {"name": "r²SCAN+U (U = 1 eV on Np), with Löwdin's projections of the states", "program": "dft", "known_error": "We haven't tested it with a U on an f shell, and without a U another choice of orbitals often changes a share by 10 to 60% of itself, and typically moves a centre by 0.1 eV, or by 0.3 for an early metal's d and 0.7 for a metal's p."}, "notes": ["The DFT code projects the states on free atoms' orbitals, made orthogonal by Löwdin's method, and our own script averages over energy, so counts and shares are approximate.", "A shell's centre is the mean energy of the middle 80% of its filled states, over all its element's atoms, and its marks are the means around their 10% and 90% points. Its count includes its share of the bonds, so a formally empty shell has one too.", "What a shell has below the lowest energy that is counted, as in the 2s bands of N, O and F, is left out, so its count can be short.", "Energies are from the valence-band top, and states are counted down to −12 eV. A shell may have gaps between its marks, so its centre is a mean and needn't be a level. Weight in a distant band can pull a mark far out, and the centre too.", "The U lowers the filled states of the shell that it acts on and raises the empty ones, so these figures depend on its size.", "In reality the 5f states of Np are much changed by spin–orbit coupling and by correlation, which are left out, so their figures are only a rough guide.", "The shares of the highest filled and the lowest empty state are means over any states that are degenerate with them. Those within 0.3 eV can differ, since a flatter band nearby can outweigh that state.", "The rest of the states lies in shells that aren't named, such as most elements' outer s, or in no orbital, as between the atoms. Most metals' empty p shells aren't projected on, so their neighbours' counts and shares take in part of that weight.", "The d shell of Np is wide enough to take in part of the neighbours' states, so its weight in the filled states can be too high.", "These states are calculated without spin–orbit coupling, which would split Br 4p.", "The remaining notes are on the crystal's structure and ground state.", "The ground state's moments on neptunium are the spins alone, without the orbital moments that spin–orbit coupling brings. The real moments on neptunium, and their order, may be quite different, or they may vanish.", "r²SCAN+U can choose the wrong magnetic order, or give one to a crystal that really has none."], "caution": "The crystal's structure or ground state is in some doubt; see the notes after the results.", "values": {"filled_shells": {"Np 6d": {"electrons_per_atom": 1.2, "centre_eV": -4.95, "lower_mark_eV": -6.0, "upper_mark_eV": -2.9}, "Np 5f": {"electrons_per_atom": 4.2, "centre_eV": -0.64, "lower_mark_eV": -2.5, "upper_mark_eV": -0.3}, "O 2p": {"electrons_per_atom": 4.7, "centre_eV": -4.4, "lower_mark_eV": -5.6, "upper_mark_eV": -3.3}, "Br 4p": {"electrons_per_atom": 5.3, "centre_eV": -4.37, "lower_mark_eV": -5.9, "upper_mark_eV": -3.4}, "Cl 3p": {"electrons_per_atom": 5.4, "centre_eV": -4.69, "lower_mark_eV": -6.0, "upper_mark_eV": -3.4}}, "shares_within_0.3_eV_of_the_valence_band_top_percent": {"Np 5f": 85, "O 2p": 9, "Np 6d": 3, "Br 4p": 1, "Cl 3p": 1, "the rest": 1}, "shares_within_0.3_eV_of_the_conduction_band_bottom_percent": {"Np 5f": 65, "Np 6d": 27, "O 2p": 1, "Cl 3p": 1, "Br 4p": 1, "the rest": 6}, "shares_of_the_highest_filled_state_percent": {"Np 5f": 82, "O 2p": 14, "Np 6d": 3, "the rest": 1}, "shares_of_the_lowest_empty_state_percent": {"Np 5f": 58, "Np 6d": 32, "O 2p": 1, "the rest": 9}, "other_spins_edge_below_the_valence_band_top_eV": 2.87, "other_spins_edge_above_the_conduction_band_bottom_eV": 0.32, "top_and_bottom_have_opposite_spins": false}, "structure": {"cell": {"a": 4.046, "c": 7.242}, "sites": [["Np", "1a", 0, 0, 0], ["Np", "1b", 0.5, 0.5, 0.3389], ["O", "2c", 0.5, 0, 0.1714], ["Br", "1a", 0, 0, 0.5453], ["Cl", "1b", 0.5, 0.5, 0.8213]], "relaxed_in": "r²SCAN+U (U = 1 eV on Np)", "starting_structure": "a calculated one from the Open Quantum Materials Database"}, "ground_state": {"method": "r²SCAN+U", "program": "dft", "energy_above_hull_meV_per_atom": 5, "magnetic_order": "ferromagnetic", "kind_of_order_is_decided_in_this_method": false}, "notes_on_the_results": {"notes": ["The remaining notes are on the crystal's structure and ground state.", "The magnetic order is undecided, since the lowest states are too close to rank with confidence.", "The gap depends on the order: in r²SCAN+U and on the same k-points, another state, with opposed spins and no net moment, has a gap that is 0.36 eV wider.", "An order of the f orbitals shifts atoms by up to 0.03 Å, which is averaged out in the structure that is given.", "The electrons with a U may settle in several states, and this is the lowest that a search found in this cell."]}, "run_times": {"this_property": ["r²SCAN+U single point with density of states (6 atoms, 144 k-points, 1,568-point k-mesh for the density of states, spin-polarised): 49 s on 16 vCPUs (Intel Xeon)."]}}